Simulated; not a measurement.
{"formula": "Rb2TlTeS", "space_group": "P2_1/m", "property": "plasma frequency and Fermi velocity", "method": {"name": "r²SCAN+rVV10", "program": "The DFT code and BoltzTraP2 26.3.1", "known_error": "In our tests on 28 metals, its plasma frequencies missed the measured ones by 13% in the median and were mostly too high, most of all in the magnets Fe and FeSn, at 1.7 and 2.6 times the measured."}, "notes": ["BoltzTraP2 interpolated the bands from 438 irreducible k-points. The sums over the Fermi surface are at 300 K, without spin–orbit coupling. The plasma frequency is Drude's, unscreened. All electrons are taken to have one mean free path λ, which isn't calculated. Correlations that make electrons heavier are left out."], "caution": "Some of these results are doubtful; see the notes after them.", "values": {"plasma_frequency_eV": 2.68, "rms_fermi_velocity_1e5_m_per_s": 9.09, "resistivity_times_mean_free_path_1e-16_ohm_m2": 62.0, "lowest_plasma_frequency_eV": 0.12, "highest_plasma_frequency_eV": 4.64, "resistivity_times_mean_free_path_along_best_axis_1e-16_ohm_m2": 20.8, "resistivity_times_mean_free_path_along_worst_axis_1e-16_ohm_m2": null}, "structure": {"cell": {"a": 7.73, "b": 5.582, "c": 8.314, "beta": 92.32}, "sites": [["Rb", "2e", 0.1316, 0.25, 0.4504], ["Rb", "2e", 0.2161, 0.25, 0.999], ["Tl", "2e", 0.5524, 0.25, 0.6743], ["Te", "2e", 0.5998, 0.25, 0.2939], ["S", "2e", 0.8722, 0.25, 0.7674]], "relaxed_in": "r²SCAN+rVV10", "starting_structure": "a calculated one from the Alexandria database"}, "ground_state": {"method": "r²SCAN+rVV10", "program": "dft", "energy_above_hull_meV_per_atom": 18, "magnetic_order": "none"}, "notes_on_the_results": {"notes": ["The plasma frequency is 4.64 eV along b, 0.25 at 21° from the normal to the bc plane and 0.12 at 21° from [10−1], with a root mean square of 2.68. On their own k-mesh, these sums have 0.12 states per eV and atom at the Fermi level.", "The resistivity times λ is 20.8 × 10⁻¹⁶ Ω m² along b, 7200 at 21° from the normal to the bc plane and 32000 at 21° from c, with a harmonic mean of 62.0. A product of over 999 isn't given as a value, since it is only rough, and the k-mesh's noise can make it far too low.", "A plasma frequency under 0.2 eV may be mostly the k-mesh's noise.", "Its free electrons move almost only along one direction. Such a metal often opens a gap by a Peierls distortion, which needs a larger cell or less symmetry than the relaxation allows.", "The remaining notes are on the crystal's structure and ground state.", "The crystal's relaxation moved far from the starting structure."]}, "run_times": {"this_property": ["r²SCAN+rVV10 single point with band energies, 5 runs (10 atoms, 128 k-points): from 7 s (bands at 167 k-points) to 28 s (bands at 320 k-points) on 16 vCPUs, summing to 75 s.", "BoltzTraP2, band interpolation and Boltzmann transport, 3 runs (10 atoms, 2 bands): from 2 s (64 irreducible k-points) to 2 s (438 irreducible k-points) on 4 vCPUs (Intel Xeon), summing to 6 s.", "Together these used 20 vCPU-minutes."]}}